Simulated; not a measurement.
{"formula": "SrSeO3", "space_group": "P2_1/m", "property": "relaxed structure and formation energy", "method": {"name": "r²SCAN", "program": "dft", "known_error": "On oxides and halides in our tests, it missed measured formation enthalpies by 0.07 eV per atom and volumes by 1% on average. Its competing phases and elements may have used any of our builds. Put on one zero, their energies agreed within 0.13 meV per atom in nine of ten, but about one magnetic run in fifty ended in another state."}, "notes": ["A learned potential took the relaxation's first steps, and DFT finished it. No distortion of lower symmetry was looked for, except any that an order of spins or orbitals brings, so the crystal may be unstable against one.", "The hull is built from a list of measured and predicted phases of these elements, in the same method. Most of those were relaxed by a learned potential and then loosely by DFT, which in a few left the potential's cell as it was.", "A label such as O1 counts that element's sites, in the structure's order.", "The formation energy is relative to fcc Sr (ferromagnetic in r²SCAN, unlike the real metal; the moments lower that metal by about 8 meV per Sr atom), trigonal Se and O₂ molecules.", "The gap in r²SCAN is typically 20 to 30% too narrow, by our tests."], "caution": "Some of these results are doubtful; see the notes after them.", "structure": {"cell": {"a": 4.469, "b": 5.476, "c": 6.55, "beta": 107.23}, "sites": [["Sr", "2e", 0.1563, 0.25, 0.2997], ["Se", "2e", 0.4326, 0.25, 0.8422], ["O", "2e", 0.8275, 0.25, 0.8899], ["O", "4f", 0.3222, 0.0103, 0.6708]], "relaxed_in": "r²SCAN", "before_relaxation": {"source": "a measured one from the Crystallography Open Database", "space_group": "P2_1/m", "cell": {"a": 4.455, "b": 5.475, "c": 6.57, "beta": 107.42}, "sites": [["Sr", "2e", 0.1527, 0.25, 0.2984], ["Se", "2e", 0.4361, 0.25, 0.8434], ["O", "2e", 0.8265, 0.25, 0.8919], ["O", "4f", 0.3257, 0.0145, 0.6713]]}}, "values": {"formation_energy_eV_per_atom": -2.052, "energy_above_hull_meV_per_atom": 0, "cohesive_energy_eV_per_atom": 4.62, "band_gap_eV": 4.23, "gap_is_direct": true, "least_direct_gap_eV": 4.23, "density_g_per_cm3": 4.65, "volume_Å3_per_atom": 15.31, "magnetic_order": "none", "dimensions_of_bonding": 3, "is_polar": false, "nearest_neighbours_Å": {"Se–O": 1.7, "Sr–O": 2.62}, "neighbours": {"Sr": "9 O (7 at 2.62 to 2.69 and 2 at 3.02 Å)", "Se": "3 O at 1.70 Å [SeO₃ trigonal pyramid]", "O1": "1 Se at 1.70 Å and 3 Sr (1 at 2.65 and 2 at 3.02 Å)", "O2": "1 Se at 1.70 Å and 3 Sr (1 at 2.62, 1 at 2.67 and 1 at 2.69 Å)"}, "lowest_mixture_of_other_formulas": [{"formula": "Sr2(Se2O5)(SeO3)", "space_group": "P-1", "share_of_atoms": 0.709, "formation_energy_eV_per_atom": -1.76, "structure_is_by_analogy": true}, {"formula": "Sr3SeO6", "space_group": "Cc", "share_of_atoms": 0.273, "formation_energy_eV_per_atom": -2.318, "structure_is_by_analogy": true}, {"formula": "SrSe", "space_group": "Fm-3m", "share_of_atoms": 0.018, "formation_energy_eV_per_atom": -2.376, "structure_is_from": "the Materials Project"}], "energy_above_that_mixture_meV_per_atom": -129}, "measured": ["Measured at 295 K: a = 4.455 Å, b = 5.475 Å, c = 6.570 Å and β = 107.42° (Dityatiev et al., Acta Crystallographica E, 2007; COD 2213989). The relaxed volume is 0.1% larger. In the measured cell, the relaxed fractional coordinates put every atom within 0.03 Å of its measured place.", "Measured on SrSeO3 (phase not stated): formation enthalpy -250.4 kcal/mol (298 K).", "Measured: volume 15.29 Å³/atom (295 K, diffraction)."], "notes_on_the_results": {"notes": ["Through its 9 O, Sr shares edges with 8 Sr and 3 Se, and corners with 2 Sr and 3 Se. Through its 3 O, Se shares edges with 3 Sr, and corners with 3 Sr.", "Another structure of this formula, one from the Materials Project in space group Pnma, is level with the crystal, and has nearly the same volume.", "The relaxed crystal is itself among the listed phases, one from the Materials Project, and the Materials Project or the COD lists a sample in its space group.", "No moments survive from a start with parallel spins.", "The band gap is direct, at a point near k = (0.5, 0.25, −0.5). Here k is in the reciprocal axes of the conventional cell."]}, "run_times": {"relaxation_and_ground_state": ["r²SCAN single point, 2 runs (10 atoms): 6 s (60 k-points, spin-polarised) and 9 s (270 k-points) on 4 vCPUs (AMD EPYC).", "r²SCAN relaxation (10 atoms, 60 k-points, 6 steps): 8 s on 4 vCPUs (AMD EPYC).", "r²SCAN single point with band energies, 2 runs (10 atoms, 60 k-points): 8 s (bands at 16 k-points) and 10 s (bands at 130 k-points) on 4 vCPUs (AMD EPYC).", "Together these used 2.7 vCPU-minutes."]}}